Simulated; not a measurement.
{"formula": "Mg2Ni2Ge3", "space_group": "C2/m", "property": "plasma frequency and Fermi velocity", "method": {"name": "r²SCAN", "program": "The DFT code and BoltzTraP2 26.3.1", "known_error": "In our tests on 28 metals, its plasma frequencies missed the measured ones by 13% in the median and were mostly too high, most of all in the magnets Fe and FeSn, at 1.7 and 2.6 times the measured."}, "notes": ["BoltzTraP2 interpolated the bands from 514 irreducible k-points. The sums over the Fermi surface are at 300 K, without spin–orbit coupling. The plasma frequency is Drude's, unscreened. All electrons are taken to have one mean free path λ, which isn't calculated. Correlations that make electrons heavier are left out."], "structure": {"cell": {"a": 9.495, "b": 3.842, "c": 6.581, "beta": 116.35}, "sites": [["Mg", "4i", 0.3438, 0, 0.1977], ["Ni", "4i", 0.3715, 0, 0.7853], ["Ge", "2a", 0, 0, 0], ["Ge", "4i", 0.1238, 0, 0.4578]], "relaxed_in": "r²SCAN", "starting_structure": "a calculated one from the Alexandria database"}, "values": {"plasma_frequency_eV": 5.41, "rms_fermi_velocity_1e5_m_per_s": 7.1, "resistivity_times_mean_free_path_1e-16_ohm_m2": 12.7, "lowest_plasma_frequency_eV": 5.33, "highest_plasma_frequency_eV": 5.5, "resistivity_times_mean_free_path_along_best_axis_1e-16_ohm_m2": 12.1, "resistivity_times_mean_free_path_along_worst_axis_1e-16_ohm_m2": 13.3}, "ground_state": {"method": "r²SCAN", "program": "dft", "energy_above_hull_meV_per_atom": 93, "magnetic_order": "none"}, "notes_on_the_results": {"notes": ["The plasma frequency is 5.50 eV at 16° from a, 5.39 along b and 5.33 at 16° from the normal to the ab plane, with a root mean square of 5.41. On their own k-mesh, these sums have 0.34 states per eV and atom at the Fermi level.", "The resistivity times λ is 12.1 × 10⁻¹⁶ Ω m² normal to the bc plane, 12.8 along b and 13.3 along c, with a harmonic mean of 12.7."]}, "run_times": {"this_property": ["r²SCAN single point with band energies, 3 runs (7 atoms, 400 k-points): from 8 s (bands at 202 k-points) to 10 s (bands at 320 k-points) on 16 vCPUs (AMD EPYC), summing to 27 s.", "BoltzTraP2, band interpolation and Boltzmann transport, 2 runs (7 atoms): 9 s (4 bands, 202 irreducible k-points) and 10 s (5 bands, 514 irreducible k-points) on 4 vCPUs (AMD EPYC).", "Together these used 8.5 vCPU-minutes."]}}